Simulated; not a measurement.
{"formula": "RbNiPu2S4", "space_group": "Cmcm", "property": "plasma frequency and Fermi velocity", "method": {"name": "r²SCAN", "program": "The DFT code and BoltzTraP2 26.3.1", "known_error": "In our tests on 28 metals, its plasma frequencies missed the measured ones by 13% in the median and were mostly too high, most of all in the magnets Fe and FeSn, at 1.7 and 2.6 times the measured."}, "notes": ["BoltzTraP2 interpolated the bands from 258 irreducible k-points. The sums over the Fermi surface are at 300 K, without spin–orbit coupling. The plasma frequency is Drude's, unscreened. All electrons are taken to have one mean free path λ, which isn't calculated. Correlations that make electrons heavier are left out.", "In reality an actinide's 5f bands are much changed by spin–orbit coupling and by correlation, which are left out, so these figures are only a rough guide wherever those bands reach the Fermi level.", "These are the figures of the magnetic order that is given, and can change much with that order.", "The remaining notes are on the crystal's structure and ground state.", "A partly filled 5f shell has several states in r²SCAN, and a calculation can end in one that is up to 0.1 eV per atom above the lowest, with another gap and another ranking of the magnetic orders. In our tests, r²SCAN's volumes for metals with moments on plutonium ran from 6% too small to 10% too large.", "The ground state's moments on plutonium are the spins alone, without the orbital moments that spin–orbit coupling brings. The real moments on plutonium, and their order, may be quite different, and in many such metals they vanish.", "DFT can miss strong correlation in the 5f bands of plutonium, so the real states at the Fermi level may be quite different.", "Without a U, r²SCAN can turn an insulating sulfide or selenide with moments into a metal, as r²SCAN did GaV₄S₈ in our tests, though most such metals had no gap in HSE06 either.", "r²SCAN can give a metal moments that are too large, or that the real one lacks, and can choose the wrong order."], "caution": "The crystal's structure or ground state is in some doubt; see the notes after the results.", "values": {"plasma_frequency_eV": 1.1, "rms_fermi_velocity_1e5_m_per_s": 1.84, "resistivity_times_mean_free_path_1e-16_ohm_m2": 77.3, "lowest_plasma_frequency_eV": 0.61, "highest_plasma_frequency_eV": 1.39, "resistivity_times_mean_free_path_along_best_axis_1e-16_ohm_m2": 48.0, "resistivity_times_mean_free_path_along_worst_axis_1e-16_ohm_m2": 213, "spin_polarisation_of_current_percent": 100}, "structure": {"cell": {"a": 4.022, "b": 14.004, "c": 13.697}, "sites": [["Rb", "4c", 0, 0.1034, 0.25], ["Ni", "4c", 0, 0.836, 0.25], ["Pu", "8f", 0, 0.3658, 0.0583], ["S", "4a", 0, 0, 0], ["S", "4c", 0, 0.4162, 0.25], ["S", "8f", 0, 0.2575, 0.6136]], "relaxed_in": "r²SCAN", "starting_structure": "a calculated one from the Alexandria database"}, "ground_state": {"method": "r²SCAN", "program": "dft", "energy_above_hull_meV_per_atom": 0, "magnetic_order": "ferrimagnetic", "kind_of_order_is_decided_in_this_method": false}, "notes_on_the_results": {"notes": ["The plasma frequency is 1.39 eV along a, 1.15 along c and 0.61 along b, with a root mean square of 1.10.", "The resistivity times λ is 48.0 × 10⁻¹⁶ Ω m² along a, 75.6 along c and 213 along b, with a harmonic mean of 77.3.", "The mean plasma frequency is 1.10 eV for the majority spin and 0.00 eV for the minority spin, which add in squares. In these sums the two spins have 0.33 and 0.00 states per eV and atom. With one relaxation time, the current's spin polarisation is 100%, in favour of the majority spin.", "The remaining notes are on the crystal's structure and ground state.", "The magnetic order is undecided, since the lowest states are too close to rank with confidence."]}, "run_times": {"this_property": ["r²SCAN single point with band energies, 5 runs (16 atoms, 240 k-points, spin-polarised): from 2.1 min (bands at 258 k-points) to 6.4 min (bands at 320 k-points) on 16 vCPUs, summing to 21 min.", "BoltzTraP2, band interpolation and Boltzmann transport, 3 runs (16 atoms, 17 bands): from 3 s (258 irreducible k-points) to 5 s (124 irreducible k-points) on 4 vCPUs (AMD EPYC), summing to 12 s.", "Together these used 5.6 vCPU-hours."]}}